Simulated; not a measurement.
{"formula": "Cu2ZnSiS4", "space_group": "Pmn2_1", "property": "core-level binding energy in X-ray photoemission", "of": {"line": "Si 2p3/2"}, "method": {"name": "HSE06 without the valence electrons' spin–orbit coupling, with a core electron taken out of one atom in a supercell of 32 atoms, and the valence electrons relaxed (ΔSCF)", "program": "dft", "known_error": "In our tests without moments, this calculation in HSE06 missed 25 measured lines of B to Ti by 0.45 eV on average, mostly on the low side."}, "notes": ["The hole leaves the supercell charged. The DFT code adds 0.37 eV for its periodic images, with the electrons' permittivity of 6.4 to 6.9 that it gives in r²SCAN.", "Counted from the valence band's top, an energy tells as much of that top as of the atom's charge, and a spectrum that is counted from the Fermi level would lie higher.", "The energies are the calculation's own, with no measured line to set their scale. In the supercell, the DFT code's search for a lower state of the electrons was off. Satellites, vibrations and surfaces are left out.", "The remaining notes are on the crystal's structure and ground state.", "r²SCAN puts Cu's and Ag's filled d levels too high, so such a compound's gap is typically 0.6 to 1.1 eV too narrow, and can close."], "values": {"binding_energy_from_the_valence_band_top_eV": 100.75, "counted_from": "the valence band's top"}, "structure": {"cell": {"a": 7.311, "b": 6.411, "c": 6.116}, "sites": [["Cu", "4b", 0.248, 0.1718, 0], ["Zn", "2a", 0, 0.3482, 0.4907], ["Si", "2a", 0, 0.6703, 0.9897], ["S", "2a", 0, 0.3554, 0.8739], ["S", "2a", 0, 0.6803, 0.3405], ["S", "4b", 0.2371, 0.8341, 0.8712]], "relaxed_in": "r²SCAN", "starting_structure": "a measured one from the Crystallography Open Database"}, "ground_state": {"method": "r²SCAN", "program": "dft", "energy_above_hull_meV_per_atom": 0, "magnetic_order": "none"}, "notes_on_the_results": {"notes": ["The same calculation in plain r²SCAN gives 102.93 eV. Part of that difference is the core's own, and alike in all of the element's crystals."]}, "run_times": {"this_property": ["HSE06 single point (16 atoms, 32 k-points): 66 s on 16 vCPUs (AMD EPYC).", "r²SCAN DFPT permittivity and Born charges with their ground state (16 atoms, 72 k-points, 8×8×8 k-mesh for the field's response in a reduced basis): 2.3 min on 16 vCPUs (AMD EPYC).", "pydefect, image-charge correction: 1 s on 4 vCPUs (AMD EPYC).", "HSE06 ΔSCF core-level binding energy from a ground state and a spin-polarised core-hole run (32 atoms, 16 k-points): 10 min on 16 vCPUs (AMD EPYC).", "r²SCAN single point (16 atoms, 32 k-points): 7 s on 4 vCPUs (AMD EPYC).", "r²SCAN ΔSCF core-level binding energy from a ground state and a spin-polarised core-hole run (32 atoms, 16 k-points): 31 s on 16 vCPUs (AMD EPYC).", "Together these used 3.8 vCPU-hours."]}}